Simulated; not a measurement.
{"material": "amorphous Ca₀.₈Ti₀.₂O₁.₂ on 4H-SiC", "family": "amorphous insulators on GaN and silicon carbide", "design": {"channel": "4H-SiC", "host": "Ca", "guest": "Ti", "share": 0.2, "nitrogen": 0}, "what": "one periodic stack of amorphous Ca₀.₈Ti₀.₂O₁.₂ and 4H-SiC(0001), with two interfaces", "formula": "Ca36Ti9C120H24O66Si120", "method": "Quenched from the melt with the learned potential PET-MAD, and partly relaxed in r²SCAN with the channel's inner planes held. The barriers use this stack's line-up, HSE06 edges for the channel, and dielectric-dependent PBE0 edges for the vibrating glass. The channel is two mirrored halves, whose backs are capped with hydrogen and face each other across a gap.", "check_against_measurements": {"summary": "Barriers for holes were compared with 18 photoemission values from three groups, mostly of simple oxides on GaN. A change of insulator within one group's values was 0.63 eV off, against 1.03 eV for predicting no change, but among the metal oxides alone it was hardly better than predicting no change. Barriers for electrons failed the same check (1.6 eV off, no better than no change), and oxynitrides, the interface's own dipole and the other properties are unchecked.", "properties": {"barrier for holes": {"bar": "missed, with an error in a change of 0.63 eV, where 0.5 was allowed and predicting no change gives 1.03", "least_change_taken_as_resolved": "0.65 eV"}}, "failed": {"barrier for electrons": "an error in a change of 1.63 eV, against a bar of 0.50 and 1.60 for predicting no change"}}, "known_limit": "Against 12 measured cases on GaN and SiC, ten of this method's conduction edges were within about 0.8 eV, as often high as low. MgO's was about 3 eV too low, and that of an oxide of Al and Ti 1.5 eV too high. So a change in the barrier for electrons between insulators was no better than predicting none.", "caveats": ["By our own rule, a cell is partly crystallised if its cations' strongest Bragg peak is over half a perfect crystal's. Glassy ones have 0.15 to 0.4 of it, and some lie between.", "The hybrid's gaps of these glasses can miss those of real films by about 2 eV either way. Silica's is 9.9 eV against a measured 8.9 (Afanas'ev and Stesmans, 2000), and MgO's barriers on GaN are 2.3 eV for holes and 0.1 for electrons, against a measured 1.2 and 2.8 (Supardan and colleagues, 2019)."], "quench_ps": 13.8, "partly_crystallised": false, "strongest_bragg_peak_of_the_cations": 0.256, "barriers_ev": {"electrons": -0.008, "holes": 2.265}, "r2scan_gap_at_one_k_point_ev": 1.688, "largest_force_left_ev_angstrom": 0.1, "structure_from_learned_potential": {"lattice_angstrom": [[9.228, 5.328, 0.0], [-9.228, 5.328, 0.0], [0.0, 0.0, 49.495]], "sites_fractional": [["Si", 0.9984, 0.4958, 0.5545], ["Si", 0.1648, 0.8399, 0.5548], ["Si", 0.9942, 0.9995, 0.5536], ["Si", 0.1701, 0.3393, 0.5541], ["Si", 0.3295, 0.6777, 0.5546], ["Si", 0.3336, 0.168, 0.5469], ["Si", 0.5015, 0.5077, 0.555], ["Si", 0.6658, 0.8325, 0.5545], ["Si", 0.5089, 0.0068, 0.5555], ["Si", 0.6696, 0.3367, 0.5557], ["Si", 0.8386, 0.6699, 0.5544], ["Si", 0.839, 0.1706, 0.5536], ["C", 0.1609, 0.6695, 0.5414], ["C", 0.3372, 0.0021, 0.5415], ["C", 0.167, 0.1698, 0.5412], ["C", 0.3349, 0.5074, 0.542], ["C", 0.5009, 0.8377, 0.5413], ["C", 0.5018, 0.3376, 0.5422], ["C", 0.6691, 0.6674, 0.5413], ["C", 0.8301, 0.0008, 0.5405], ["C", 0.6711, 0.1729, 0.5417], ["C", 0.8333, 0.4997, 0.5417], ["C", 0.0007, 0.837, 0.5405], ["C", 0.0042, 0.3351, 0.5403], ["Si", 0.1649, 0.6668, 0.5034], ["Si", 0.3339, 0.9991, 0.5026], ["Si", 0.1659, 0.1671, 0.5023], ["Si", 0.3337, 0.5022, 0.5035], ["Si", 0.5005, 0.8342, 0.5034], ["Si", 0.5014, 0.3349, 0.5027], ["Si", 0.6671, 0.6672, 0.5033], ["Si", 0.8319, 0.9995, 0.5029], ["Si", 0.6679, 0.1678, 0.5034], ["Si", 0.8335, 0.4996, 0.5034], ["Si", 0.9995, 0.8331, 0.503], ["Si", 0.0008, 0.334, 0.5028], ["C", 0.1667, 0.5, 0.4902], ["C", 0.3333, 0.8333, 0.4902], ["C", 0.1667, 1.0, 0.4902], ["C", 0.3333, 0.3333, 0.4902], ["C", 0.5, 0.6667, 0.4902], ["C", 0.5, 0.1667, 0.4902], ["C", 0.6667, 0.5, 0.4902], ["C", 0.8333, 0.8333, 0.4902], ["C", 0.6667, 1.0, 0.4902], ["C", 0.8333, 0.3333, 0.4902], ["C", 0.0, 0.6667, 0.4902], ["C", 0.0, 0.1667, 0.4902], ["Si", 0.1667, 0.5, 0.4519], ["Si", 0.3333, 0.8333, 0.4519], ["Si", 0.1667, 1.0, 0.4519], ["Si", 0.3333, 0.3333, 0.4519], ["Si", 0.5, 0.6667, 0.4519], ["Si", 0.5, 0.1667, 0.4519], ["Si", 0.6667, 0.5, 0.4519], ["Si", 0.8333, 0.8333, 0.4519], ["Si", 0.6667, 1.0, 0.4519], ["Si", 0.8333, 0.3333, 0.4519], ["Si", 0.0, 0.6667, 0.4519], ["Si", 0.0, 0.1667, 0.4519], ["C", 0.1667, 0.6667, 0.4392], ["C", 0.3333, 0.0, 0.4392], ["C", 0.1667, 0.1667, 0.4392], ["C", 0.3333, 0.5, 0.4392], ["C", 0.5, 0.8333, 0.4392], ["C", 0.5, 0.3333, 0.4392], ["C", 0.6667, 0.6667, 0.4392], ["C", 0.8333, 0.0, 0.4392], ["C", 0.6667, 0.1667, 0.4392], ["C", 0.8333, 0.5, 0.4392], ["C", 0.0, 0.8333, 0.4392], ["C", 0.0, 0.3333, 0.4392], ["Si", 0.1667, 0.6667, 0.4011], ["Si", 0.3333, 0.0, 0.4011], ["Si", 0.1667, 0.1667, 0.4011], ["Si", 0.3333, 0.5, 0.4011], ["Si", 0.5, 0.8333, 0.4011], ["Si", 0.5, 0.3333, 0.4011], ["Si", 0.6667, 0.6667, 0.4011], ["Si", 0.8333, 0.0, 0.4011], ["Si", 0.6667, 0.1667, 0.4011], ["Si", 0.8333, 0.5, 0.4011], ["Si", 0.0, 0.8333, 0.4011], ["Si", 0.0, 0.3333, 0.4011], ["C", 1.0, 0.5, 0.3885], ["C", 0.1667, 0.8333, 0.3885], ["C", 0.0, 0.0, 0.3885], ["C", 0.1667, 0.3333, 0.3885], ["C", 0.3333, 0.6667, 0.3885], ["C", 0.3333, 0.1667, 0.3885], ["C", 0.5, 0.5, 0.3885], ["C", 0.6667, 0.8333, 0.3885], ["C", 0.5, 1.0, 0.3885], ["C", 0.6667, 0.3333, 0.3885], ["C", 0.8333, 0.6667, 0.3885], ["C", 0.8333, 0.1667, 0.3885], ["Si", 1.0, 0.5, 0.3502], ["Si", 0.1667, 0.8333, 0.3502], ["Si", 0.0, 0.0, 0.3502], ["Si", 0.1667, 0.3333, 0.3502], ["Si", 0.3333, 0.6667, 0.3502], ["Si", 0.3333, 0.1667, 0.3502], ["Si", 0.5, 0.5, 0.3502], ["Si", 0.6667, 0.8333, 0.3502], ["Si", 0.5, 1.0, 0.3502], ["Si", 0.6667, 0.3333, 0.3502], ["Si", 0.8333, 0.6667, 0.3502], ["Si", 0.8333, 0.1667, 0.3502], ["C", 0.1667, 0.6667, 0.3375], ["C", 0.3333, 0.0, 0.3375], ["C", 0.1667, 0.1667, 0.3375], ["C", 0.3333, 0.5, 0.3375], ["C", 0.5, 0.8333, 0.3375], ["C", 0.5, 0.3333, 0.3375], ["C", 0.6667, 0.6667, 0.3375], ["C", 0.8333, 0.0, 0.3375], ["C", 0.6667, 0.1667, 0.3375], ["C", 0.8333, 0.5, 0.3375], ["C", 0.0, 0.8333, 0.3375], ["C", 0.0, 0.3333, 0.3375], ["H", 0.1667, 0.6667, 0.3158], ["H", 0.3333, 0.0, 0.3158], ["H", 0.1667, 0.1667, 0.3158], ["H", 0.3333, 0.5, 0.3158], ["H", 0.5, 0.8333, 0.3158], ["H", 0.5, 0.3333, 0.3158], ["H", 0.6667, 0.6667, 0.3158], ["H", 0.8333, 0.0, 0.3158], ["H", 0.6667, 0.1667, 0.3158], ["H", 0.8333, 0.5, 0.3158], ["H", 0.0, 0.8333, 0.3158], ["H", 0.0, 0.3333, 0.3158], ["Si", 0.9985, 0.5021, 0.9988], ["Si", 0.1666, 0.8344, 0.0078], ["Si", 0.0049, 0.0052, 0.9987], ["Si", 0.1736, 0.3337, 0.9995], ["Si", 0.3346, 0.6648, 0.9987], ["Si", 0.3405, 0.1712, 0.9983], ["Si", 0.5044, 0.4979, 0.001], ["Si", 0.6662, 0.8317, 0.9983], ["Si", 0.4942, 0.9909, 0.9982], ["Si", 0.6679, 0.3349, 0.9986], ["Si", 0.8355, 0.6686, 0.9985], ["Si", 0.8337, 0.1656, 0.9987], ["C", 0.1675, 0.6665, 0.0124], ["C", 0.3345, 0.0011, 0.0125], ["C", 0.1716, 0.1672, 0.0125], ["C", 0.3369, 0.5011, 0.0126], ["C", 0.4996, 0.8308, 0.0123], ["C", 0.5033, 0.3321, 0.0133], ["C", 0.67, 0.668, 0.0125], ["C", 0.8347, 0.9997, 0.0117], ["C", 0.6638, 0.1637, 0.0109], ["C", 0.8335, 0.501, 0.0121], ["C", 1.0, 0.8353, 0.0128], ["C", 0.0025, 0.3352, 0.0115], ["Si", 0.1668, 0.6656, 0.0514], ["Si", 0.3346, 0.0014, 0.0513], ["Si", 0.1676, 0.1672, 0.0504], ["Si", 0.3343, 0.5004, 0.0506], ["Si", 0.5006, 0.8329, 0.0503], ["Si", 0.5006, 0.3331, 0.0509], ["Si", 0.6672, 0.6669, 0.0505], ["Si", 0.8334, 0.0002, 0.0501], ["Si", 0.6662, 0.166, 0.0498], ["Si", 0.8324, 0.4995, 0.0503], ["Si", 0.9989, 0.8338, 0.0515], ["Si", 1.0, 0.3332, 0.0501], ["C", 0.1667, 0.5, 0.0635], ["C", 0.3333, 0.8333, 0.0635], ["C", 0.1667, 1.0, 0.0635], ["C", 0.3333, 0.3333, 0.0635], ["C", 0.5, 0.6667, 0.0635], ["C", 0.5, 0.1667, 0.0635], ["C", 0.6667, 0.5, 0.0635], ["C", 0.8333, 0.8333, 0.0635], ["C", 0.6667, 1.0, 0.0635], ["C", 0.8333, 0.3333, 0.0635], ["C", 0.0, 0.6667, 0.0635], ["C", 0.0, 0.1667, 0.0635], ["Si", 0.1667, 0.5, 0.1017], ["Si", 0.3333, 0.8333, 0.1017], ["Si", 0.1667, 1.0, 0.1017], ["Si", 0.3333, 0.3333, 0.1017], ["Si", 0.5, 0.6667, 0.1017], ["Si", 0.5, 0.1667, 0.1017], ["Si", 0.6667, 0.5, 0.1017], ["Si", 0.8333, 0.8333, 0.1017], ["Si", 0.6667, 1.0, 0.1017], ["Si", 0.8333, 0.3333, 0.1017], ["Si", 0.0, 0.6667, 0.1017], ["Si", 0.0, 0.1667, 0.1017], ["C", 0.1667, 0.6667, 0.1145], ["C", 0.3333, 0.0, 0.1145], ["C", 0.1667, 0.1667, 0.1145], ["C", 0.3333, 0.5, 0.1145], ["C", 0.5, 0.8333, 0.1145], ["C", 0.5, 0.3333, 0.1145], ["C", 0.6667, 0.6667, 0.1145], ["C", 0.8333, 0.0, 0.1145], ["C", 0.6667, 0.1667, 0.1145], ["C", 0.8333, 0.5, 0.1145], ["C", 0.0, 0.8333, 0.1145], ["C", 0.0, 0.3333, 0.1145], ["Si", 0.1667, 0.6667, 0.1526], ["Si", 0.3333, 0.0, 0.1526], ["Si", 0.1667, 0.1667, 0.1526], ["Si", 0.3333, 0.5, 0.1526], ["Si", 0.5, 0.8333, 0.1526], ["Si", 0.5, 0.3333, 0.1526], ["Si", 0.6667, 0.6667, 0.1526], ["Si", 0.8333, 0.0, 0.1526], ["Si", 0.6667, 0.1667, 0.1526], ["Si", 0.8333, 0.5, 0.1526], ["Si", 0.0, 0.8333, 0.1526], ["Si", 0.0, 0.3333, 0.1526], ["C", 1.0, 0.5, 0.1652], ["C", 0.1667, 0.8333, 0.1652], ["C", 0.0, 0.0, 0.1652], ["C", 0.1667, 0.3333, 0.1652], ["C", 0.3333, 0.6667, 0.1652], ["C", 0.3333, 0.1667, 0.1652], ["C", 0.5, 0.5, 0.1652], ["C", 0.6667, 0.8333, 0.1652], ["C", 0.5, 1.0, 0.1652], ["C", 0.6667, 0.3333, 0.1652], ["C", 0.8333, 0.6667, 0.1652], ["C", 0.8333, 0.1667, 0.1652], ["Si", 1.0, 0.5, 0.2035], ["Si", 0.1667, 0.8333, 0.2035], ["Si", 0.0, 0.0, 0.2035], ["Si", 0.1667, 0.3333, 0.2035], ["Si", 0.3333, 0.6667, 0.2035], ["Si", 0.3333, 0.1667, 0.2035], ["Si", 0.5, 0.5, 0.2035], ["Si", 0.6667, 0.8333, 0.2035], ["Si", 0.5, 1.0, 0.2035], ["Si", 0.6667, 0.3333, 0.2035], ["Si", 0.8333, 0.6667, 0.2035], ["Si", 0.8333, 0.1667, 0.2035], ["C", 0.1667, 0.6667, 0.2162], ["C", 0.3333, 0.0, 0.2162], ["C", 0.1667, 0.1667, 0.2162], ["C", 0.3333, 0.5, 0.2162], ["C", 0.5, 0.8333, 0.2162], ["C", 0.5, 0.3333, 0.2162], ["C", 0.6667, 0.6667, 0.2162], ["C", 0.8333, 0.0, 0.2162], ["C", 0.6667, 0.1667, 0.2162], ["C", 0.8333, 0.5, 0.2162], ["C", 0.0, 0.8333, 0.2162], ["C", 0.0, 0.3333, 0.2162], ["H", 0.1667, 0.6667, 0.2378], ["H", 0.3333, 0.0, 0.2378], ["H", 0.1667, 0.1667, 0.2378], ["H", 0.3333, 0.5, 0.2378], ["H", 0.5, 0.8333, 0.2378], ["H", 0.5, 0.3333, 0.2378], ["H", 0.6667, 0.6667, 0.2378], ["H", 0.8333, 0.0, 0.2378], ["H", 0.6667, 0.1667, 0.2378], ["H", 0.8333, 0.5, 0.2378], ["H", 0.0, 0.8333, 0.2378], ["H", 0.0, 0.3333, 0.2378], ["O", 0.185, 0.1327, 0.7967], ["O", 0.7714, 0.9705, 0.9043], ["Ca", 0.4349, 0.0625, 0.8096], ["Ca", 0.3529, 0.8878, 0.6169], ["O", 0.8507, 0.2923, 0.6354], ["Ca", 0.1652, 0.8828, 0.881], ["O", 0.5128, 0.4863, 0.9683], ["Ca", 0.5929, 0.7914, 0.6724], ["O", 0.0418, 0.2729, 0.9048], ["O", 0.4028, 0.6887, 0.9037], ["Ti", 0.9347, 0.0624, 0.6689], ["Ca", 0.6309, 0.4587, 0.7601], ["O", 0.6838, 0.3775, 0.7155], ["O", 0.8561, 0.1831, 0.5864], ["O", 0.5387, 0.2385, 0.7755], ["O", 0.8318, 0.1681, 0.9658], ["O", 0.6601, 0.8192, 0.5869], ["O", 0.6577, 0.3399, 0.5892], ["O", 0.9891, 0.0077, 0.5851], ["Ca", 0.657, 0.8681, 0.7812], ["O", 0.9432, 0.2208, 0.7924], ["O", 0.4087, 0.9849, 0.899], ["O", 0.9824, 0.598, 0.6981], ["O", 0.9897, 0.4703, 0.5874], ["O", 0.6195, 0.2887, 0.9124], ["Ca", 0.2438, 0.3392, 0.6562], ["O", 0.2866, 0.9285, 0.7725], ["Ca", 0.7411, 0.2075, 0.7711], ["Ca", 0.5591, 0.893, 0.8837], ["Ca", 0.1423, 0.3474, 0.7242], ["O", 0.9667, 0.0983, 0.8543], ["O", 0.3625, 0.1781, 0.966], ["O", 0.8214, 0.5489, 0.6401], ["Ca", 0.6599, 0.1442, 0.7082], ["O", 0.4855, 0.5075, 0.6457], ["O", 0.8618, 0.5242, 0.7599], ["O", 0.5729, 0.6475, 0.7589], ["Ca", 0.7041, 0.6771, 0.6157], ["Ca", 0.3314, 0.1319, 0.7508], ["Ti", 0.5497, 0.3918, 0.9389], ["O", 0.5013, 0.8281, 0.6368], ["Ti", 0.5127, 0.6106, 0.7238], ["Ca", 0.8564, 0.9609, 0.7274], ["O", 0.4079, 0.0456, 0.7124], ["Ca", 0.8159, 0.153, 0.8327], ["Ca", 0.4828, 0.6334, 0.941], ["O", 0.1334, 0.8317, 0.6465], ["O", 0.5002, 0.5058, 0.5878], ["Ca", 0.2972, 0.7906, 0.9331], ["Ca", 0.8891, 0.5683, 0.9335], ["Ca", 0.3998, 0.874, 0.7388], ["Ca", 0.0207, 0.3455, 0.9459], ["Ca", 0.9949, 0.4296, 0.6706], ["Ti", 0.0276, 0.1193, 0.7803], ["Ca", 0.8394, 0.8554, 0.9389], ["Ca", 0.3865, 0.6031, 0.616], ["Ca", 0.2005, 0.5022, 0.8855], ["O", 0.1716, 0.8629, 0.5874], ["Ca", 0.6409, 0.1355, 0.9428], ["O", 0.6582, 0.8219, 0.9656], ["Ca", 0.0791, 0.9866, 0.6209], ["O", 0.2082, 0.9442, 0.8372], ["O", 0.2991, 0.4178, 0.8586], ["O", 0.6658, 0.5634, 0.9211], ["Ti", 0.9548, 0.088, 0.8907], ["O", 0.8556, 0.6705, 0.5869], ["O", 0.5227, 0.0213, 0.5879], ["O", 0.4489, 0.238, 0.8605], ["O", 0.8931, 0.9255, 0.7785], ["Ti", 0.8751, 0.4763, 0.7257], ["O", 0.013, 0.0056, 0.9662], ["Ca", 0.0326, 0.6612, 0.6124], ["O", 0.6734, 0.6705, 0.7013], ["O", 0.0558, 0.0011, 0.9031], ["Ti", 0.7402, 0.3666, 0.6248], ["O", 0.5859, 0.2771, 0.6453], ["O", 0.4669, 0.9693, 0.9659], ["O", 0.392, 0.3527, 0.9194], ["O", 0.1846, 0.3305, 0.967], ["O", 0.2763, 0.161, 0.6434], ["O", 0.6624, 0.0001, 0.7441], ["O", 0.0929, 0.6753, 0.9065], ["O", 0.0804, 0.1461, 0.7446], ["Ti", 0.0176, 0.3137, 0.6112], ["O", 0.8324, 0.8813, 0.6463], ["Ca", 0.4426, 0.3079, 0.614], ["Ca", 0.4888, 0.4524, 0.8799], ["O", 0.421, 0.7027, 0.7118], ["O", 0.3227, 0.658, 0.9662], ["O", 0.9104, 0.3259, 0.7248], ["O", 0.1701, 0.3397, 0.5874], ["O", 0.6296, 0.0287, 0.8054], ["Ca", 0.2536, 0.0131, 0.6774], ["Ca", 0.0969, 0.8781, 0.7979], ["Ca", 0.9234, 0.7414, 0.6729], ["O", 0.0074, 0.1662, 0.6335], ["O", 0.6701, 0.3426, 0.9651], ["O", 0.3147, 0.6985, 0.5865], ["O", 0.7709, 0.0246, 0.6868], ["O", 0.0149, 0.9774, 0.6898], ["Ca", 0.2186, 0.1905, 0.8425], ["O", 0.8544, 0.6877, 0.9662], ["Ti", 0.5288, 0.166, 0.8833], ["O", 0.1447, 0.4678, 0.6344], ["Ca", 0.582, 0.4338, 0.6798], ["Ca", 0.7087, 0.9993, 0.6148], ["Ca", 0.1945, 0.1662, 0.9388], ["O", 0.0596, 0.2612, 0.6839], ["O", 0.6511, 0.1247, 0.8655], ["O", 0.3982, 0.4137, 0.718], ["O", 0.0012, 0.5163, 0.9662]]}, "structure_after_r2scan": {"lattice_angstrom": [[9.228, 5.328, 0.0], [-9.228, 5.328, 0.0], [0.0, 0.0, 49.495]], "sites_fractional": [["Si", 0.9967, 0.4932, 0.5548], ["Si", 0.1631, 0.8374, 0.5548], ["Si", 0.9963, 0.9996, 0.5536], ["Si", 0.1682, 0.3371, 0.5542], ["Si", 0.3289, 0.6751, 0.5544], ["Si", 0.3321, 0.1662, 0.5459], ["Si", 0.4987, 0.505, 0.5549], ["Si", 0.6659, 0.8317, 0.5542], ["Si", 0.5073, 0.0046, 0.5554], ["Si", 0.667, 0.3348, 0.5552], ["Si", 0.8367, 0.6688, 0.5544], ["Si", 0.837, 0.1678, 0.5535], ["C", 0.16, 0.6674, 0.5416], ["C", 0.3358, 0.0002, 0.5416], ["C", 0.1666, 0.1693, 0.5408], ["C", 0.333, 0.5053, 0.5421], ["C", 0.5002, 0.8361, 0.5414], ["C", 0.5, 0.3359, 0.542], ["C", 0.6673, 0.6655, 0.5414], ["C", 0.8308, 0.9996, 0.5406], ["C", 0.6695, 0.1709, 0.5418], ["C", 0.8323, 0.4989, 0.5419], ["C", 0.9996, 0.8356, 0.5407], ["C", 0.0024, 0.333, 0.5406], ["Si", 0.1644, 0.6662, 0.5035], ["Si", 0.3337, 0.9988, 0.5024], ["Si", 0.1658, 0.1671, 0.5021], ["Si", 0.3333, 0.5018, 0.5035], ["Si", 0.5005, 0.834, 0.5034], ["Si", 0.5009, 0.3346, 0.5024], ["Si", 0.6667, 0.6667, 0.5033], ["Si", 0.8321, 0.9992, 0.503], ["Si", 0.6678, 0.1674, 0.5034], ["Si", 0.8335, 0.4995, 0.5035], ["Si", 0.9991, 0.8327, 0.503], ["Si", 0.0007, 0.3338, 0.5029], ["C", 0.1667, 0.5, 0.4902], ["C", 0.3333, 0.8333, 0.4902], ["C", 0.1667, 1.0, 0.4902], ["C", 0.3333, 0.3333, 0.4902], ["C", 0.5, 0.6667, 0.4902], ["C", 0.5, 0.1667, 0.4902], ["C", 0.6667, 0.5, 0.4902], ["C", 0.8333, 0.8333, 0.4902], ["C", 0.6667, 1.0, 0.4902], ["C", 0.8333, 0.3333, 0.4902], ["C", 0.0, 0.6667, 0.4902], ["C", 0.0, 0.1667, 0.4902], ["Si", 0.1667, 0.5, 0.4519], ["Si", 0.3333, 0.8333, 0.4519], ["Si", 0.1667, 1.0, 0.4519], ["Si", 0.3333, 0.3333, 0.4519], ["Si", 0.5, 0.6667, 0.4519], ["Si", 0.5, 0.1667, 0.4519], ["Si", 0.6667, 0.5, 0.4519], ["Si", 0.8333, 0.8333, 0.4519], ["Si", 0.6667, 1.0, 0.4519], ["Si", 0.8333, 0.3333, 0.4519], ["Si", 0.0, 0.6667, 0.4519], ["Si", 0.0, 0.1667, 0.4519], ["C", 0.1667, 0.6667, 0.4392], ["C", 0.3333, 0.0, 0.4392], ["C", 0.1667, 0.1667, 0.4392], ["C", 0.3333, 0.5, 0.4392], ["C", 0.5, 0.8333, 0.4392], ["C", 0.5, 0.3333, 0.4392], ["C", 0.6667, 0.6667, 0.4392], ["C", 0.8333, 0.0, 0.4392], ["C", 0.6667, 0.1667, 0.4392], ["C", 0.8333, 0.5, 0.4392], ["C", 0.0, 0.8333, 0.4392], ["C", 0.0, 0.3333, 0.4392], ["Si", 0.1667, 0.6667, 0.4011], ["Si", 0.3333, 0.0, 0.4011], ["Si", 0.1667, 0.1667, 0.4011], ["Si", 0.3333, 0.5, 0.4011], ["Si", 0.5, 0.8333, 0.4011], ["Si", 0.5, 0.3333, 0.4011], ["Si", 0.6667, 0.6667, 0.4011], ["Si", 0.8333, 0.0, 0.4011], ["Si", 0.6667, 0.1667, 0.4011], ["Si", 0.8333, 0.5, 0.4011], ["Si", 0.0, 0.8333, 0.4011], ["Si", 0.0, 0.3333, 0.4011], ["C", 1.0, 0.5, 0.3885], ["C", 0.1667, 0.8333, 0.3885], ["C", 0.0, 0.0, 0.3885], ["C", 0.1667, 0.3333, 0.3885], ["C", 0.3333, 0.6667, 0.3885], ["C", 0.3333, 0.1667, 0.3885], ["C", 0.5, 0.5, 0.3885], ["C", 0.6667, 0.8333, 0.3885], ["C", 0.5, 1.0, 0.3885], ["C", 0.6667, 0.3333, 0.3885], ["C", 0.8333, 0.6667, 0.3885], ["C", 0.8333, 0.1667, 0.3885], ["Si", 1.0, 0.5, 0.3502], ["Si", 0.1667, 0.8333, 0.3502], ["Si", 0.0, 0.0, 0.3502], ["Si", 0.1667, 0.3333, 0.3502], ["Si", 0.3333, 0.6667, 0.3502], ["Si", 0.3333, 0.1667, 0.3502], ["Si", 0.5, 0.5, 0.3502], ["Si", 0.6667, 0.8333, 0.3502], ["Si", 0.5, 1.0, 0.3502], ["Si", 0.6667, 0.3333, 0.3502], ["Si", 0.8333, 0.6667, 0.3502], ["Si", 0.8333, 0.1667, 0.3502], ["C", 0.1667, 0.6667, 0.3375], ["C", 0.3333, 0.0, 0.3375], ["C", 0.1667, 0.1667, 0.3375], ["C", 0.3333, 0.5, 0.3375], ["C", 0.5, 0.8333, 0.3375], ["C", 0.5, 0.3333, 0.3375], ["C", 0.6667, 0.6667, 0.3375], ["C", 0.8333, 0.0, 0.3375], ["C", 0.6667, 0.1667, 0.3375], ["C", 0.8333, 0.5, 0.3375], ["C", 0.0, 0.8333, 0.3375], ["C", 0.0, 0.3333, 0.3375], ["H", 0.1667, 0.6667, 0.3158], ["H", 0.3333, 0.0, 0.3158], ["H", 0.1667, 0.1667, 0.3158], ["H", 0.3333, 0.5, 0.3158], ["H", 0.5, 0.8333, 0.3158], ["H", 0.5, 0.3333, 0.3158], ["H", 0.6667, 0.6667, 0.3158], ["H", 0.8333, 0.0, 0.3158], ["H", 0.6667, 0.1667, 0.3158], ["H", 0.8333, 0.5, 0.3158], ["H", 0.0, 0.8333, 0.3158], ["H", 0.0, 0.3333, 0.3158], ["Si", 0.9981, 0.5003, 0.9992], ["Si", 0.1651, 0.8325, 0.0075], ["Si", 0.0028, 0.0019, 0.9994], ["Si", 0.1698, 0.3311, 0.9994], ["Si", 0.3338, 0.6627, 0.999], ["Si", 0.338, 0.1701, 0.9985], ["Si", 0.5013, 0.4962, 0.0015], ["Si", 0.6651, 0.8304, 0.9986], ["Si", 0.4908, 0.9877, 0.9985], ["Si", 0.6661, 0.3328, 0.9987], ["Si", 0.8331, 0.666, 0.9995], ["Si", 0.832, 0.164, 0.9986], ["C", 0.1669, 0.6653, 0.0125], ["C", 0.3326, 0.0004, 0.0124], ["C", 0.1698, 0.1656, 0.0124], ["C", 0.3341, 0.4982, 0.0127], ["C", 0.4987, 0.8293, 0.0124], ["C", 0.5019, 0.3309, 0.0132], ["C", 0.6673, 0.6659, 0.0126], ["C", 0.8334, 0.9985, 0.0117], ["C", 0.662, 0.1619, 0.0107], ["C", 0.8321, 0.4985, 0.0122], ["C", 0.9986, 0.8328, 0.0131], ["C", 0.0004, 0.3329, 0.0116], ["Si", 0.1668, 0.6658, 0.0514], ["Si", 0.3338, 0.0011, 0.0513], ["Si", 0.1674, 0.1669, 0.0504], ["Si", 0.3338, 0.4998, 0.0507], ["Si", 0.5005, 0.8326, 0.0504], ["Si", 0.5003, 0.3328, 0.0509], ["Si", 0.6666, 0.6665, 0.0506], ["Si", 0.8332, 0.0001, 0.0501], ["Si", 0.6658, 0.1655, 0.0498], ["Si", 0.8321, 0.4988, 0.0504], ["Si", 0.999, 0.8333, 0.0516], ["Si", 0.9996, 0.3327, 0.0501], ["C", 0.1667, 0.5, 0.0635], ["C", 0.3333, 0.8333, 0.0635], ["C", 0.1667, 1.0, 0.0635], ["C", 0.3333, 0.3333, 0.0635], ["C", 0.5, 0.6667, 0.0635], ["C", 0.5, 0.1667, 0.0635], ["C", 0.6667, 0.5, 0.0635], ["C", 0.8333, 0.8333, 0.0635], ["C", 0.6667, 1.0, 0.0635], ["C", 0.8333, 0.3333, 0.0635], ["C", 0.0, 0.6667, 0.0635], ["C", 0.0, 0.1667, 0.0635], ["Si", 0.1667, 0.5, 0.1017], ["Si", 0.3333, 0.8333, 0.1017], ["Si", 0.1667, 1.0, 0.1017], ["Si", 0.3333, 0.3333, 0.1017], ["Si", 0.5, 0.6667, 0.1017], ["Si", 0.5, 0.1667, 0.1017], ["Si", 0.6667, 0.5, 0.1017], ["Si", 0.8333, 0.8333, 0.1017], ["Si", 0.6667, 1.0, 0.1017], ["Si", 0.8333, 0.3333, 0.1017], ["Si", 0.0, 0.6667, 0.1017], ["Si", 0.0, 0.1667, 0.1017], ["C", 0.1667, 0.6667, 0.1145], ["C", 0.3333, 0.0, 0.1145], ["C", 0.1667, 0.1667, 0.1145], ["C", 0.3333, 0.5, 0.1145], ["C", 0.5, 0.8333, 0.1145], ["C", 0.5, 0.3333, 0.1145], ["C", 0.6667, 0.6667, 0.1145], ["C", 0.8333, 0.0, 0.1145], ["C", 0.6667, 0.1667, 0.1145], ["C", 0.8333, 0.5, 0.1145], ["C", 0.0, 0.8333, 0.1145], ["C", 0.0, 0.3333, 0.1145], ["Si", 0.1667, 0.6667, 0.1526], ["Si", 0.3333, 0.0, 0.1526], ["Si", 0.1667, 0.1667, 0.1526], ["Si", 0.3333, 0.5, 0.1526], ["Si", 0.5, 0.8333, 0.1526], ["Si", 0.5, 0.3333, 0.1526], ["Si", 0.6667, 0.6667, 0.1526], ["Si", 0.8333, 0.0, 0.1526], ["Si", 0.6667, 0.1667, 0.1526], ["Si", 0.8333, 0.5, 0.1526], ["Si", 0.0, 0.8333, 0.1526], ["Si", 0.0, 0.3333, 0.1526], ["C", 1.0, 0.5, 0.1652], ["C", 0.1667, 0.8333, 0.1652], ["C", 0.0, 0.0, 0.1652], ["C", 0.1667, 0.3333, 0.1652], ["C", 0.3333, 0.6667, 0.1652], ["C", 0.3333, 0.1667, 0.1652], ["C", 0.5, 0.5, 0.1652], ["C", 0.6667, 0.8333, 0.1652], ["C", 0.5, 1.0, 0.1652], ["C", 0.6667, 0.3333, 0.1652], ["C", 0.8333, 0.6667, 0.1652], ["C", 0.8333, 0.1667, 0.1652], ["Si", 1.0, 0.5, 0.2035], ["Si", 0.1667, 0.8333, 0.2035], ["Si", 0.0, 0.0, 0.2035], ["Si", 0.1667, 0.3333, 0.2035], ["Si", 0.3333, 0.6667, 0.2035], ["Si", 0.3333, 0.1667, 0.2035], ["Si", 0.5, 0.5, 0.2035], ["Si", 0.6667, 0.8333, 0.2035], ["Si", 0.5, 1.0, 0.2035], ["Si", 0.6667, 0.3333, 0.2035], ["Si", 0.8333, 0.6667, 0.2035], ["Si", 0.8333, 0.1667, 0.2035], ["C", 0.1667, 0.6667, 0.2162], ["C", 0.3333, 0.0, 0.2162], ["C", 0.1667, 0.1667, 0.2162], ["C", 0.3333, 0.5, 0.2162], ["C", 0.5, 0.8333, 0.2162], ["C", 0.5, 0.3333, 0.2162], ["C", 0.6667, 0.6667, 0.2162], ["C", 0.8333, 0.0, 0.2162], ["C", 0.6667, 0.1667, 0.2162], ["C", 0.8333, 0.5, 0.2162], ["C", 0.0, 0.8333, 0.2162], ["C", 0.0, 0.3333, 0.2162], ["H", 0.1667, 0.6667, 0.2378], ["H", 0.3333, 0.0, 0.2378], ["H", 0.1667, 0.1667, 0.2378], ["H", 0.3333, 0.5, 0.2378], ["H", 0.5, 0.8333, 0.2378], ["H", 0.5, 0.3333, 0.2378], ["H", 0.6667, 0.6667, 0.2378], ["H", 0.8333, 0.0, 0.2378], ["H", 0.6667, 0.1667, 0.2378], ["H", 0.8333, 0.5, 0.2378], ["H", 0.0, 0.8333, 0.2378], ["H", 0.0, 0.3333, 0.2378], ["O", 0.1575, 0.0868, 0.7934], ["O", 0.7603, 0.9194, 0.9018], ["Ca", 0.4086, 0.0157, 0.8117], ["Ca", 0.3468, 0.8742, 0.6157], ["O", 0.8359, 0.2755, 0.6345], ["Ca", 0.139, 0.8431, 0.8804], ["O", 0.5043, 0.4816, 0.9686], ["Ca", 0.5733, 0.7633, 0.671], ["O", 0.0304, 0.2297, 0.9073], ["O", 0.3793, 0.6585, 0.9053], ["Ti", 0.9105, 0.0432, 0.6698], ["Ca", 0.606, 0.4307, 0.7639], ["O", 0.6509, 0.3559, 0.7187], ["O", 0.8511, 0.1747, 0.5864], ["O", 0.5215, 0.2051, 0.7782], ["O", 0.8289, 0.1679, 0.9656], ["O", 0.665, 0.822, 0.5867], ["O", 0.6496, 0.3363, 0.5888], ["O", 0.0034, 0.0162, 0.5852], ["Ca", 0.6163, 0.8145, 0.7818], ["O", 0.9155, 0.1762, 0.7942], ["O", 0.382, 0.9339, 0.8958], ["O", 0.9475, 0.5647, 0.6995], ["O", 0.9858, 0.466, 0.5878], ["O", 0.564, 0.2434, 0.911], ["Ca", 0.2358, 0.3336, 0.6634], ["O", 0.2673, 0.8871, 0.7732], ["Ca", 0.7117, 0.1562, 0.7732], ["Ca", 0.5416, 0.8459, 0.8836], ["Ca", 0.085, 0.3037, 0.7257], ["O", 0.9673, 0.0719, 0.8541], ["O", 0.3599, 0.183, 0.9656], ["O", 0.8149, 0.5315, 0.6408], ["Ca", 0.6383, 0.1165, 0.7106], ["O", 0.4741, 0.4963, 0.6465], ["O", 0.843, 0.5359, 0.76], ["O", 0.5157, 0.5901, 0.7579], ["Ca", 0.6892, 0.6696, 0.6145], ["Ca", 0.3145, 0.0928, 0.7538], ["Ti", 0.5185, 0.3682, 0.9409], ["O", 0.4889, 0.8091, 0.6359], ["Ti", 0.4742, 0.5712, 0.7215], ["Ca", 0.8116, 0.9069, 0.7267], ["O", 0.3881, 0.019, 0.7142], ["Ca", 0.7956, 0.1028, 0.8344], ["Ca", 0.4865, 0.6335, 0.9414], ["O", 0.1174, 0.8185, 0.6478], ["O", 0.4931, 0.4989, 0.5879], ["Ca", 0.2704, 0.7597, 0.9331], ["Ca", 0.8663, 0.548, 0.9363], ["Ca", 0.3729, 0.836, 0.738], ["Ca", 0.0164, 0.3425, 0.945], ["Ca", 0.9761, 0.4239, 0.6679], ["Ti", 0.9898, 0.0695, 0.7802], ["Ca", 0.8407, 0.8449, 0.9401], ["Ca", 0.3607, 0.5757, 0.6157], ["Ca", 0.2308, 0.4347, 0.8897], ["O", 0.1686, 0.8568, 0.5876], ["Ca", 0.632, 0.1287, 0.9438], ["O", 0.6595, 0.8212, 0.9658], ["Ca", 0.0668, 0.9784, 0.6223], ["O", 0.1777, 0.9013, 0.8354], ["O", 0.3227, 0.3758, 0.8577], ["O", 0.6476, 0.5279, 0.9213], ["Ti", 0.9444, 0.0508, 0.8904], ["O", 0.8498, 0.6699, 0.5872], ["O", 0.5183, 0.0167, 0.5881], ["O", 0.439, 0.177, 0.856], ["O", 0.8541, 0.8763, 0.7801], ["Ti", 0.8426, 0.454, 0.7283], ["O", 0.0109, 0.9978, 0.9669], ["Ca", 0.02, 0.6556, 0.6115], ["O", 0.6486, 0.646, 0.7027], ["O", 0.0519, 0.976, 0.9036], ["Ti", 0.7278, 0.3525, 0.6239], ["O", 0.5728, 0.2639, 0.6447], ["O", 0.4595, 0.9647, 0.9662], ["O", 0.3688, 0.3508, 0.9189], ["O", 0.175, 0.3239, 0.9668], ["O", 0.2626, 0.1567, 0.6463], ["O", 0.6288, 0.9557, 0.7457], ["O", 0.0614, 0.6627, 0.9099], ["O", 0.0237, 0.0989, 0.7442], ["Ti", 0.0091, 0.2949, 0.6115], ["O", 0.8134, 0.8609, 0.6474], ["Ca", 0.425, 0.3005, 0.6155], ["Ca", 0.5033, 0.3947, 0.8806], ["O", 0.3988, 0.6782, 0.7102], ["O", 0.324, 0.6523, 0.9666], ["O", 0.8655, 0.2948, 0.733], ["O", 0.1675, 0.3355, 0.5879], ["O", 0.6005, 0.975, 0.8084], ["Ca", 0.2391, 0.9999, 0.6784], ["Ca", 0.067, 0.83, 0.7963], ["Ca", 0.9093, 0.7256, 0.6728], ["O", 0.9851, 0.1444, 0.6342], ["O", 0.6639, 0.3378, 0.9647], ["O", 0.3142, 0.6921, 0.5865], ["O", 0.743, 0.9942, 0.6884], ["O", 0.9965, 0.962, 0.69], ["Ca", 0.2089, 0.1489, 0.8399], ["O", 0.8473, 0.6816, 0.9672], ["Ti", 0.5086, 0.1133, 0.8825], ["O", 0.1339, 0.4463, 0.6358], ["Ca", 0.5694, 0.4141, 0.6789], ["Ca", 0.6966, 0.9926, 0.6147], ["Ca", 0.1781, 0.1541, 0.9387], ["O", 0.0176, 0.2444, 0.6844], ["O", 0.6523, 0.0868, 0.87], ["O", 0.3508, 0.385, 0.7093], ["O", 0.0021, 0.513, 0.9666]]}, "definitions": "The barrier for holes is the channel's valence edge less the insulator's, and that for electrons is the insulator's conduction edge less the channel's. By our own rule, the glass's valence edge passes over one filled level for every 20 anions, which in oxides usually puts it 0.2 to 0.7 eV under the highest, and with nitrogen can put it further. Its conduction edge passes over up to as many empty levels that are spread over fewer than ten atoms.", "run_times": ["r²SCAN and HSE06 on the channel's crystal (8 atoms): 8 s on 16 vCPUs (Intel Xeon).", "melt, quench and vibrations of the glass with PET-MAD, 6 runs (110 atoms): 1,774 to 5,575 s each on 4 vCPUs (AMD EPYC).", "r²SCAN relaxation of the glass in the DFT code, 6 runs (110 atoms): 183 to 879 s each on 16 vCPUs (Intel Xeon).", "levels of the glass in the DFT code, once with HSE06 and twice with dielectric-dependent PBE0, 6 runs (110 atoms): 366 to 695 s each on 16 vCPUs (AMD EPYC, Intel Xeon).", "melt and quench of the insulator on the channel with PET-MAD, 10 runs (279 atoms): 782 to 3,190 s each on 16 vCPUs (AMD EPYC, Intel Xeon).", "r²SCAN relaxation of the stack in the DFT code, 10 runs (375 atoms): 190 to 573 s each on 16 vCPUs (AMD EPYC, Intel Xeon)."]}